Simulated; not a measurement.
{"material": "amorphous SiO₂/largely crystalline HfO₂ with an oxide layer of 50% Mo and 50% Ta", "family": "dipole layers between amorphous silica and largely crystalline hafnia", "design": {"dopant": "Mo", "codopant": "Ta", "share": 50}, "added_cations_1e14_per_cm2": {"Mo": 3.63, "Ta": 3.63}, "method": "Learned potentials made this structure. NEP89 quenched the two films, and PET-MAD relaxed them, and then, with every mass set to 25 u, melted the middle of the stack at 5000 K, held it at 3200 K for 4.5 ps, cooled it to 1400 K in 9 ps and then to 100 K, and relaxed it. r²SCAN at 500 eV (PAW, Γ point, dipole correction) then relaxed it for up to 12 steps, towards 0.12 eV/Å. Atoms tagged 0 stayed where the potentials put them, and those tagged 2 moved as one body. The undoped stacks' and crystalline oxides' values were calculated beforehand in the DFT code, with the same PAW files. A threshold shift is the vacuum step of a blank, which is the same stack with a layer of HfO₂, less this stack's.", "check_against_measurements": "This method missed its check: for six elements, differences between mean shifts were 0.32 V off, where 0.25 was allowed and predicting no change gives 0.44. That supports a large change's direction, and not its size. The other quantities are unchecked. No measured shift was compared for Mo.", "limits": "There is no silicon channel, gate metal or fixed charge, and the layer was put at the interface by hand. The potentials have no explicit long-range electrostatics. PET-MAD's energies favour large dipoles more than r²SCAN's do, so it probably exaggerates differences between layers. The slab's free faces can set its gap. The melt's height is fixed by an assumed volume for each oxide, which the added thickness mostly repeats.", "note": "This is one small glass. Its step scatters from glass to glass by 0.6 to 1.2 V, depending on the layer, so only the mean of many is a prediction. A state's shares are as the DFT code divides it among the atoms, and another division would give other shares.", "zero_of_the_shifts": "The blank only adds HfO₂ to HfO₂, which should shift nothing, yet its vacuum step lies 0.26 ± 0.05 V from that of the stack with no layer, for an unknown cause. So the zero of these shifts is unsure by about that much, and those from the blank were mostly more negative than the measured ones.", "threshold_shift_of_all_cells_V": {"mean": -0.344, "standard_error": 0.074, "cells": 125, "mean_from_the_stack_with_no_layer": -0.078}, "r2SCAN": {"vacuum_step_hafnia_less_silica_eV": -1.734, "slab_gap_eV": 2.6, "highest_filled_state_shares": {"O": 0.97, "Si": 0.01, "Hf": 0.01, "Mo": 0.02, "Ta": 0.0}, "lowest_empty_state_shares": {"O": 0.42, "Si": 0.01, "Hf": 0.0, "Mo": 0.54, "Ta": 0.02}, "threshold_shift_V": -0.172, "largest_force_left_eV_per_angstrom": 0.115, "dopants": {"Mo": {"effective_coordination_number": 3.85, "oxygen_bond_angstrom": 1.78, "share_of_its_oxygens_on_Si": 0.35, "share_of_its_oxygens_on_Hf": 0.18}, "Ta": {"effective_coordination_number": 4.91, "oxygen_bond_angstrom": 1.934, "share_of_its_oxygens_on_Si": 0.06, "share_of_its_oxygens_on_Hf": 0.61}}, "Si_O_Si_bridges": 43, "oxygens_on_one_Si": 10, "O_O_bonds": 0}, "structure_from_the_learned_potentials": {"cell_angstrom": [10.5, 10.5, 30.0], "elements": "O O O O O Si O Si O O O O Si O Si O Si O Si O O O O Si O Si Si Si O Si O O O Si O Si Si O Si Si O O Si O O Si O Si O O O O O O O Si Si O O O O Si O O O O O O Si O O Si O Hf O O O O Hf Hf O O Hf O O Hf O O Hf O Hf O O O O O Hf O Hf O O O O O O O Hf O O O Hf Hf Hf O O Hf O Hf Hf O O O Hf Hf Hf O O O O O O Hf Hf Hf O O Hf O O O O O O Hf O O O Mo O O O O Mo O O O O O O O O O Ta Ta O Ta O Mo Mo O O Ta O O", "tags": "000101110101011001100000000101101110000000101101110011000101111110111101122221211211221121212222121122221221211221121212221111222112111211111212111111111111111111111111111111", "positions_angstrom": [[1.98, 3.914, 7.801], [7.871, 2.614, 7.919], [5.545, 5.747, 6.423], [7.241, 10.026, 9.18], [4.013, 0.08, 5.843], [2.241, 2.105, 11.176], [5.665, 5.126, 13.386], [0.891, 4.87, 11.549], [9.98, 6.447, 5.041], [5.142, 2.822, 13.397], [4.756, 4.007, 8.191], [4.403, 2.231, 15.888], [0.583, 4.335, 8.531], [6.477, 0.29, 11.529], [2.912, 9.888, 12.038], [0.914, 9.46, 8.78], [7.845, 2.907, 6.304], [1.605, 3.43, 11.842], [1.983, 0.033, 9.355], [8.814, 4.104, 5.783], [8.344, 1.584, 5.468], [6.611, 7.559, 8.1], [1.002, 4.284, 5.387], [5.262, 9.753, 6.459], [1.362, 9.98, 6.267], [8.335, 0.04, 5.991], [10.143, 5.045, 5.882], [6.988, 0.853, 10.087], [5.351, 8.254, 5.835], [5.918, 3.859, 12.363], [8.101, 8.575, 16.271], [2.798, 0.661, 8.094], [9.862, 4.793, 12.075], [5.805, 9.346, 11.827], [2.678, 0.997, 12.302], [9.176, 7.733, 5.68], [5.084, 4.227, 6.621], [10.095, 8.07, 6.976], [2.203, 3.553, 6.213], [0.196, 9.522, 7.332], [6.27, 3.27, 6.053], [4.989, 9.603, 8.046], [7.582, 4.51, 17.329], [9.394, 0.018, 7.246], [8.392, 1.646, 10.219], [4.834, 3.136, 9.603], [2.123, 1.965, 5.908], [1.527, 7.358, 13.355], [5.838, 1.857, 9.503], [5.348, 4.057, 10.871], [6.756, 10.362, 6.33], [8.835, 9.25, 5.062], [2.93, 9.746, 10.407], [5.61, 8.494, 10.445], [10.26, 2.956, 8.703], [2.582, 0.539, 6.495], [6.294, 7.138, 6.553], [5.74, 10.24, 15.632], [7.734, 7.048, 5.872], [2.615, 7.078, 14.523], [8.379, 4.29, 9.969], [8.348, 4.723, 11.549], [7.496, 3.529, 12.308], [1.61, 6.131, 12.258], [1.269, 1.239, 10.187], [10.331, 5.324, 7.484], [3.426, 2.592, 10.167], [0.887, 5.075, 9.93], [8.742, 2.881, 9.236], [8.794, 3.446, 17.168], [3.7, 4.014, 5.805], [6.119, 8.861, 8.954], [0.019, 1.348, 16.505], [1.771, 7.326, 23.431], [5.268, 0.643, 24.959], [0.02, 0.956, 23.132], [5.267, 3.45, 24.897], [1.746, 7.837, 21.186], [8.771, 2.076, 23.426], [5.079, 1.04, 19.787], [2.423, 0.591, 17.635], [1.768, 0.643, 24.954], [3.47, 3.789, 20.844], [8.588, 9.963, 20.591], [5.272, 8.703, 24.905], [5.272, 7.327, 23.436], [6.782, 8.471, 12.797], [1.756, 2.363, 21.207], [3.521, 9.992, 24.53], [0.429, 10.491, 19.763], [0.022, 9.994, 24.528], [3.515, 2.395, 19.323], [3.52, 0.958, 23.139], [8.771, 5.891, 24.956], [5.266, 5.89, 24.959], [7.024, 8.735, 22.954], [10.395, 8.852, 20.813], [0.02, 6.21, 23.137], [8.965, 1.109, 19.492], [1.58, 3.415, 17.08], [1.769, 5.89, 24.952], [3.52, 6.21, 23.136], [1.767, 3.45, 24.891], [7.02, 6.211, 23.143], [5.244, 7.49, 21.314], [3.514, 3.48, 22.942], [0.018, 4.739, 24.521], [5.077, 0.486, 17.883], [0.02, 8.73, 22.951], [8.891, 2.298, 21.244], [0.081, 3.739, 20.787], [3.516, 4.74, 24.523], [5.269, 2.076, 23.43], [0.128, 2.374, 19.215], [0.332, 8.916, 16.305], [7.022, 9.993, 24.535], [5.179, 2.364, 21.352], [1.769, 2.075, 23.423], [9.659, 7.295, 15.748], [1.774, 8.701, 24.9], [8.769, 3.452, 24.895], [0.015, 3.481, 22.938], [1.814, 6.316, 19.411], [5.157, 6.159, 19.296], [6.988, 8.602, 20.733], [5.009, 6.33, 17.301], [7.018, 3.484, 22.944], [7.02, 0.961, 23.145], [8.772, 8.702, 24.908], [0.214, 3.244, 14.658], [3.056, 0.064, 20.195], [7.018, 4.741, 24.528], [6.98, 3.565, 20.748], [3.664, 8.794, 20.892], [8.839, 7.531, 21.275], [8.775, 0.644, 24.956], [8.947, 6.25, 19.396], [1.753, 4.973, 21.109], [5.335, 4.785, 20.872], [8.056, 6.478, 14.574], [3.596, 7.577, 19.352], [3.529, 8.734, 22.949], [3.793, 4.805, 15.386], [8.772, 7.329, 23.436], [6.724, 4.389, 18.716], [10.452, 5.497, 16.138], [7.039, 6.863, 19.673], [5.024, 3.64, 15.115], [10.464, 7.625, 19.224], [3.698, 8.758, 16.565], [1.883, 8.804, 12.652], [8.683, 4.752, 20.75], [0.667, 0.046, 15.537], [5.434, 7.184, 14.729], [3.406, 5.042, 19.244], [8.244, 0.545, 17.674], [6.628, 9.101, 18.751], [8.294, 5.991, 17.431], [10.302, 0.087, 14.099], [7.509, 6.065, 11.887], [2.162, 6.541, 17.362], [6.521, 4.171, 16.037], [7.008, 9.811, 17.087], [3.977, 0.088, 16.337], [0.151, 5.083, 19.185], [3.539, 6.892, 16.22], [6.984, 1.836, 19.624], [0.076, 3.662, 16.292], [6.678, 6.797, 13.58], [4.396, 9.507, 12.579], [0.048, 7.441, 13.996], [1.849, 1.304, 19.24], [2.49, 0.249, 15.074], [5.423, 9.975, 20.963]]}, "structure_after_r2SCAN": {"cell_angstrom": [10.5, 10.5, 30.0], "elements": "O O O O O Si O Si O O O O Si O Si O Si O Si O O O O Si O Si Si Si O Si O O O Si O Si Si O Si Si O O Si O O Si O Si O O O O O O O Si Si O O O O Si O O O O O O Si O O Si O Hf O O O O Hf Hf O O Hf O O Hf O O Hf O Hf O O O O O Hf O Hf O O O O O O O Hf O O O Hf Hf Hf O O Hf O Hf Hf O O O Hf Hf Hf O O O O O O Hf Hf Hf O O Hf O O O O O O Hf O O O Mo O O O O Mo O O O O O O O O O Ta Ta O Ta O Mo Mo O O Ta O O", "tags": "000101110101011001100000000101101110000000101101110011000101111110111101122221211211221121212222121122221221211221121212221111222112111211111212111111111111111111111111111111", "positions_angstrom": [[1.98, 3.914, 7.801], [7.871, 2.614, 7.919], [5.545, 5.747, 6.423], [7.252, 10.03, 9.161], [4.013, 0.08, 5.843], [2.268, 2.1, 11.155], [5.732, 5.148, 13.331], [0.934, 4.866, 11.531], [9.98, 6.447, 5.041], [5.219, 2.823, 13.339], [4.756, 4.007, 8.191], [4.513, 2.226, 15.822], [0.583, 4.335, 8.531], [6.493, 0.301, 11.511], [2.967, 9.892, 12.011], [0.914, 9.46, 8.78], [7.845, 2.907, 6.304], [1.64, 3.427, 11.814], [1.992, 0.025, 9.351], [8.814, 4.104, 5.783], [8.344, 1.584, 5.468], [6.611, 7.559, 8.1], [1.002, 4.284, 5.387], [5.262, 9.753, 6.459], [1.362, 9.98, 6.267], [8.335, 0.04, 5.991], [10.143, 5.045, 5.882], [7.003, 0.855, 10.069], [5.351, 8.254, 5.835], [5.973, 3.877, 12.317], [8.212, 8.579, 16.131], [2.798, 0.661, 8.094], [9.908, 4.798, 12.066], [5.849, 9.35, 11.816], [2.729, 0.998, 12.273], [9.176, 7.733, 5.68], [5.084, 4.227, 6.621], [10.095, 8.07, 6.976], [2.203, 3.553, 6.213], [0.196, 9.522, 7.332], [6.27, 3.27, 6.053], [4.989, 9.603, 8.046], [7.787, 4.502, 17.14], [9.394, 0.018, 7.246], [8.398, 1.657, 10.217], [4.853, 3.134, 9.589], [2.123, 1.965, 5.908], [1.603, 7.354, 13.285], [5.85, 1.851, 9.484], [5.387, 4.068, 10.835], [6.756, 10.362, 6.33], [8.835, 9.25, 5.062], [2.973, 9.754, 10.38], [5.638, 8.489, 10.443], [10.26, 2.956, 8.703], [2.582, 0.539, 6.495], [6.294, 7.138, 6.553], [5.893, 10.272, 15.444], [7.734, 7.048, 5.872], [2.713, 7.089, 14.432], [8.409, 4.311, 9.94], [8.404, 4.736, 11.517], [7.552, 3.552, 12.278], [1.686, 6.122, 12.206], [1.282, 1.231, 10.186], [10.331, 5.324, 7.484], [3.449, 2.591, 10.15], [0.898, 5.079, 9.918], [8.746, 2.886, 9.229], [8.989, 3.451, 16.914], [3.7, 4.014, 5.805], [6.128, 8.865, 8.948], [0.216, 1.373, 16.4], [1.951, 7.305, 23.262], [5.449, 0.622, 24.789], [0.201, 0.936, 22.963], [5.448, 3.429, 24.727], [1.918, 7.806, 21.019], [8.952, 2.055, 23.256], [5.253, 1.014, 19.619], [2.607, 0.564, 17.488], [1.949, 0.622, 24.784], [3.665, 3.763, 20.674], [8.77, 9.928, 20.413], [5.452, 8.682, 24.735], [5.452, 7.306, 23.266], [6.864, 8.49, 12.759], [1.935, 2.325, 21.037], [3.702, 9.971, 24.361], [0.605, 10.464, 19.598], [0.203, 9.973, 24.359], [3.698, 2.375, 19.155], [3.7, 0.937, 22.969], [8.951, 5.87, 24.786], [5.446, 5.869, 24.789], [7.205, 8.714, 22.784], [10.568, 8.817, 20.633], [0.201, 6.189, 22.967], [9.143, 1.074, 19.32], [1.797, 3.424, 16.989], [1.949, 5.869, 24.782], [3.7, 6.189, 22.966], [1.947, 3.429, 24.722], [7.2, 6.19, 22.974], [5.415, 7.471, 21.145], [3.694, 3.459, 22.772], [0.198, 4.718, 24.351], [5.273, 0.441, 17.713], [0.2, 8.709, 22.781], [9.073, 2.261, 21.072], [0.255, 3.711, 20.627], [3.697, 4.719, 24.353], [5.45, 2.055, 23.26], [0.294, 2.352, 19.052], [0.437, 8.931, 16.202], [7.202, 9.972, 24.365], [5.356, 2.337, 21.184], [1.95, 2.054, 23.253], [9.771, 7.268, 15.675], [1.954, 8.68, 24.73], [8.949, 3.431, 24.725], [0.196, 3.46, 22.768], [1.984, 6.289, 19.26], [5.323, 6.168, 19.153], [7.167, 8.582, 20.566], [5.173, 6.315, 17.172], [7.199, 3.463, 22.774], [7.201, 0.94, 22.975], [8.952, 8.681, 24.738], [0.553, 3.208, 14.52], [3.238, 0.05, 20.032], [7.199, 4.72, 24.358], [7.169, 3.534, 20.578], [3.836, 8.783, 20.728], [9.02, 7.501, 21.114], [8.956, 0.623, 24.786], [9.107, 6.203, 19.257], [1.934, 4.933, 20.95], [5.529, 4.753, 20.692], [8.162, 6.461, 14.496], [3.767, 7.572, 19.195], [3.709, 8.713, 22.779], [3.907, 4.827, 15.312], [8.952, 7.308, 23.267], [7.01, 4.374, 18.572], [10.651, 5.476, 15.976], [7.215, 6.849, 19.515], [5.127, 3.641, 15.049], [10.611, 7.593, 19.053], [3.88, 8.748, 16.421], [1.93, 8.806, 12.596], [8.869, 4.728, 20.64], [0.801, 0.044, 15.423], [5.526, 7.188, 14.67], [3.59, 5.033, 19.099], [8.411, 0.543, 17.501], [6.794, 9.086, 18.594], [8.482, 5.999, 17.25], [10.419, 0.093, 13.998], [7.568, 6.085, 11.834], [2.32, 6.534, 17.235], [6.658, 4.178, 15.916], [7.138, 9.839, 16.935], [4.135, 0.076, 16.157], [0.318, 5.054, 19.041], [3.701, 6.876, 16.087], [7.16, 1.809, 19.464], [0.324, 3.654, 16.136], [6.778, 6.806, 13.519], [4.441, 9.501, 12.571], [0.124, 7.435, 13.919], [2.022, 1.286, 19.082], [2.621, 0.222, 14.936], [5.599, 9.954, 20.79]]}, "run_times": ["melt and quench of 2 cells with the learned potential PET-MAD, 64 runs (174 atoms): 3,138 to 5,772 s each on 4 vCPUs (AMD EPYC, Intel Xeon).", "r²SCAN relaxation, 128 runs (174 atoms): 139 to 947 s each on 16 vCPUs (AMD EPYC, Intel Xeon).", "HSE06 single point, 4 runs (174 atoms): 534 to 1,585 s each on 16 vCPUs (AMD EPYC, Intel Xeon)."]}